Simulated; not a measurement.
{"formula": "V2CuAl", "space_group": "I4/mmm", "property": "magnetic ground state among collinear orders", "method": {"name": "r²SCAN", "program": "dft", "known_error": "On metals of V to Ni other than oxides and halides in our tests, it told rightly whether a magnet has a net moment or is an antiferromagnet in 82 of 96, made strong magnets' net moments 14% too large on average, and gave moments to 13 of 22 that have no magnetic order. Its competing phases and elements may have used any of our builds. Put on one zero, their energies agreed within 0.13 meV per atom in nine of ten, but about one magnetic run in fifty ended in another state."}, "notes": ["The moments are spins alone, and a site's is that within a sphere whose radius is about 0.4 of its atom's shortest bond.", "Plain r²SCAN's moments in the antiferromagnetic metals that we tested were about right where the measured ones are large, but 1 to 2 μB too high where those are about 2 μB or less. Plain r²SCAN also gives moments, small or large, to many metals that have no magnetic order."], "caution": "Some of these results are doubtful; see the notes after them.", "values": {"magnetic_order": "antiferromagnetic", "kind_of_order_is_decided_in_this_method": true, "net_moment_μB_per_formula_unit": 0.0, "site_moments_μB": {"V": [1.38, -1.38]}, "list_of_orders": [{"order": "the ground state's order (spins opposed in all of the V–V pairs at 2.51 Å and all at 4.15 Å)", "energy_meV_per_magnetic_atom": -89}, {"order": "spins opposed in all of the V–V pairs at 2.51 Å and none at 4.15 Å (1.0 μB on V)", "energy_meV_per_magnetic_atom": -43}, {"order": "no moments", "energy_meV_per_magnetic_atom": 0}]}, "structure": {"cell": {"a": 3.599, "c": 8.298}, "sites": [["V", "4d", 0, 0.5, 0.25], ["Cu", "2a", 0, 0, 0], ["Al", "2b", 0, 0, 0.5]], "relaxed_in": "r²SCAN", "starting_structure": "a calculated one from the Alexandria database"}, "ground_state": {"method": "r²SCAN", "program": "dft", "energy_above_hull_meV_per_atom": 13}, "notes_on_the_results": {"notes": ["By their coarse meshes of k-points, the list's energies can be several meV off.", "Spins are opposed in all of the V–V pairs at 2.54 Å and in none at 3.60 Å. The spins form alternating (101) layers, 1.7 Å apart.", "This is the lowest state found from ten collinear starts. The list's distances and energies, per V, are from rougher runs with fewer k-points, on the structure relaxed from parallel spins. With the two compared states relaxed and with the full k-points, this state lies 102 meV per V below the state without moments."]}}